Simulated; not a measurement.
{"formula": "MgIn2GeN4", "space_group": "I-42m", "property": "Seebeck coefficient against doping and temperature", "of": {"carriers": "electrons"}, "method": {"name": "Boltzmann equation at a constant relaxation time, on r²SCAN's bands with spin–orbit coupling", "program": "The DFT code and BoltzTraP2 26.3.1", "known_error": "In our only tests with gaps over 1 eV in r²SCAN, on three oxides and TiCoSb, whose gaps reach 2.2 eV, it fell short of all 14 measured coefficients, typically by a third."}, "notes": ["BoltzTraP2 interpolated the bands from 150 k-points that symmetry leaves distinct, and misses further points near the edges by about 1 meV.", "Each mass is that of one parabolic band with as many electrons and the same conductivity or Seebeck coefficient.", "The values without an axis are for grains of all orientations side by side.", "While one sign of carrier conducts, the coefficient depends on how the relaxation time changes with energy, and not on its length. The second set of values has scattering in proportion to the density of states, which in doped crystals missed measurements by more, nearly always falling short, and sometimes had the wrong sign.", "The highest power factor is sought among the dopings of 10¹⁷ to 10²¹ per cm³ that give the coefficient the carriers' own sign, and leave the Fermi level within 0.5 eV of the gap.", "Doping only moves the Fermi level in the static crystal's bands, which is crude at 10²¹ per cm³. Phonon drag and polarons are left out, and whether the crystal can be so doped or so heated isn't calculated.", "The remaining notes are on the crystal's structure and ground state.", "The gap in r²SCAN is typically 20 to 30% too narrow, by our tests."], "caution": "Some of these results are doubtful; see the notes after them.", "values": {"net_doping_per_cm3": [1e+18, 1e+19, 1e+20, 1e+21], "seebeck_coefficient_microvolt_per_K": {"300 K": [-249, -91, -25, null], "600 K": [-340, -159, -50, null], "900 K": [-397, -209, -75, null]}, "seebeck_coefficient_with_scattering_by_density_of_states_microvolt_per_K": {"300 K": [-198, -56, -8, null], "600 K": [-283, -109, -17, null], "900 K": [-335, -150, -29, null]}, "seebeck_coefficient_by_axis_microvolt_per_K": {"a": {"300 K": [-248, -91, -25, null], "600 K": [-339, -159, -50, null], "900 K": [-396, -208, -74, null]}, "c": {"300 K": [-250, -93, -26, null], "600 K": [-342, -161, -52, null], "900 K": [-399, -212, -78, null]}}, "conductivity_over_relaxation_time_1e18_per_ohm_m_s": {"300 K": [0.18, 1.7, 12, null], "600 K": [0.17, 1.6, 12, null], "900 K": [0.16, 1.5, 12, null]}, "conductivity_over_relaxation_time_by_axis_1e18_per_ohm_m_s": {"a": {"300 K": [0.19, 1.8, 13, null], "600 K": [0.18, 1.7, 12, null], "900 K": [0.16, 1.6, 12, null]}, "c": {"300 K": [0.16, 1.5, 11, null], "600 K": [0.15, 1.5, 11, null], "900 K": [0.14, 1.4, 11, null]}}, "undoped_seebeck_coefficient_microvolt_per_K": {"900 K": -536}, "undoped_seebeck_coefficient_with_scattering_by_density_of_states_microvolt_per_K": {"900 K": -647}, "undoped_seebeck_coefficient_by_axis_microvolt_per_K": {"a": {"900 K": -547}, "c": {"900 K": -511}}, "undoped_conductivity_over_relaxation_time_1e18_per_ohm_m_s": {"900 K": 0.0045}, "undoped_conductivity_over_relaxation_time_by_axis_1e18_per_ohm_m_s": {"a": {"900 K": 0.0046}, "c": {"900 K": 0.0041}}, "undoped_carriers_of_each_sign_per_cm3": {"900 K": 2.6e+16}, "fermi_level_above_the_conduction_band_bottom_eV": {"300 K": [0.0, 0.1, 0.42, null], "600 K": [-0.07, 0.08, 0.42, null], "900 K": [-0.16, 0.04, 0.4, null]}, "conductivity_mass_in_electron_masses": {"300 K": [0.15, 0.17, 0.23, null], "600 K": [0.17, 0.18, 0.23, null], "900 K": [0.18, 0.19, 0.24, null]}, "seebeck_mass_in_electron_masses": {"300 K": [0.14, 0.15, 0.18, null], "600 K": [0.15, 0.15, 0.18, null], "900 K": [0.16, 0.16, 0.19, null]}, "highest_power_factor_over_relaxation_time_1e10_W_per_m_K2_s": {"300 K": 1.5, "600 K": 4.1, "900 K": 7.5}, "doping_at_that_power_factor_per_cm3": {"300 K": 5e+18, "600 K": 1e+19, "900 K": 3e+19}, "seebeck_coefficient_at_that_power_factor_microvolt_per_K": {"300 K": -136, "600 K": -134, "900 K": -133}, "gap_of_these_bands_eV": 1.24}, "structure": {"cell": {"a": 4.838, "c": 9.295}, "sites": [["Mg", "2a", 0, 0, 0], ["In", "4d", 0, 0.5, 0.25], ["Ge", "2b", 0, 0, 0.5], ["N", "8i", 0.2295, 0.2295, 0.3891]], "relaxed_in": "r²SCAN", "starting_structure": "a calculated one from the Alexandria database"}, "ground_state": {"method": "r²SCAN", "program": "dft", "energy_above_hull_meV_per_atom": 40, "magnetic_order": "none"}, "notes_on_the_results": {"notes": ["The bands have a gap of 1.24 eV, against a gap of 1.24 eV without spin–orbit coupling.", "Within 0.3 eV of their bottom, the conduction bands have minima at Γ (one valley).", "The undoped values hang on the gap, and the coefficient above all on the assumption that electrons and holes have the same relaxation time. At 900 K they hold only for a perfect crystal, since a real one's defects can outnumber so few carriers. At 300 and 600 K the gap is too wide for the sums to give them.", "A null Seebeck coefficient at one doping is where the Fermi level would lie over 0.5 eV beyond the gap, which wasn't calculated."]}, "run_times": {"this_property": ["r²SCAN+SOC single point with band energies, 2 runs (8 atoms, 75 k-points): 10 s (bands at 48 k-points) and 10 s (bands at 92 k-points) on 16 vCPUs (Intel Xeon).", "r²SCAN+SOC single point with band energies, 2 runs (8 atoms, 75 k-points): 11 s (bands at 3 k-points) and 23 s (bands at 31 k-points) on 4 vCPUs (Intel Xeon).", "BoltzTraP2, band interpolation and Boltzmann transport (8 atoms, 12 bands, 150 irreducible k-points): 26 s on 4 vCPUs (AMD EPYC).", "BoltzTraP2, band interpolation and search for valleys (8 atoms, 12 bands, 150 irreducible k-points): 23 s on 4 vCPUs (AMD EPYC).", "Together these used 11 vCPU-minutes."]}}